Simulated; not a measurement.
{"series": "A radical breaks one of a surface atom's bonds (the etchant: Cl; the surface: Si₀.₅Ge₀.₅(100)-(2×1), with one Cl on each dimer atom; the site: 1; the atom's end groups: Cl₂; the atom's bonds to the solid: 2; the atom that the radical attacks: the reacting one; the earlier steps: 1 × Cl₂; the kind of bond: one to the solid)", "what_changes": "the bond", "about": "These values are gathered from the members' own records, and the series may have further members that aren't given here. A pair of members is compared in the methods that have both. The methods disagree on it if two put it in opposite orders, each by more than any stated margin, and it's otherwise too close to tell if one is within that margin. Signs are counted likewise. A percentage is null where the mean size is within the margin. Agreement between methods doesn't show that they're right.", "quantities": [{"quantity": "the adsorption energy, in eV", "methods_and_checks": ["Plane-wave PAW DFT on slabs in the DFT code, with no zero-point terms. A learned potential proposed the structures, r²SCAN+rVV10 converged them, and any other method is a single point on those. For five abstractions of H from silanes and germane by H or Br atoms in the gas, whose measured activation energies are 0.03 to 0.22 eV, r²SCAN+rVV10 and HSE06-D3(BJ) gave no barrier, and CCSD(T) on r²SCAN+rVV10's paths was 67% too low, so all missed our mark. The highest step of one atom's removal didn't predict the measured activation energies of eight whole etches of Si and SiO₂, and missed our mark. Three of those, all by halogens or their atoms, had a stage for which no path to a stable product was found, and the other five were off by 0.8 eV on average (about 80%). RPBE has no dispersion term, so can put a state that dispersion binds, as it does a large adsorbed molecule, far too high. The methods' agreement is therefore also counted without it. A value “on a cluster” is a hybrid's on the slab, corrected to the named method on a cluster that is cut from it, and so isn't independent of that hybrid's."], "members": [{"member": "to *Ge (a back bond)", "note": "Its own record lists a doubt. Its layer is crowded, and the value includes that strain or its relief.", "r²SCAN+rVV10": -0.42, "CCSD(T) on a cluster": -0.12, "HSE06-D3(BJ)": -0.29, "rev-vdW-DF2": -0.56, "RPBE": 0.14, "ωB97M-V on a cluster": -0.23}, {"member": "to *Si (a back bond)", "note": "Its own record lists a doubt. A search for the etchant's first reaction there has a record of its own. Its layer is crowded, and the value includes that strain or its relief.", "CCSD(T) on a cluster": -0.22, "HSE06-D3(BJ)": -0.27, "rev-vdW-DF2": -0.46, "RPBE": -0.15, "ωB97M-V on a cluster": -0.24}]}, {"quantity": "the reaction energy, in eV", "methods_and_checks": ["Plane-wave PAW DFT on slabs in the DFT code, with no zero-point terms. A learned potential proposed the structures, r²SCAN+rVV10 converged them, and any other method is a single point on those. For five abstractions of H from silanes and germane by H or Br atoms in the gas, whose measured activation energies are 0.03 to 0.22 eV, r²SCAN+rVV10 and HSE06-D3(BJ) gave no barrier, and CCSD(T) on r²SCAN+rVV10's paths was 67% too low, so all missed our mark. The highest step of one atom's removal didn't predict the measured activation energies of eight whole etches of Si and SiO₂, and missed our mark. Three of those, all by halogens or their atoms, had a stage for which no path to a stable product was found, and the other five were off by 0.8 eV on average (about 80%). RPBE has no dispersion term, so can put a state that dispersion binds, as it does a large adsorbed molecule, far too high. The methods' agreement is therefore also counted without it. A value “on a cluster” is a hybrid's on the slab, corrected to the named method on a cluster that is cut from it, and so isn't independent of that hybrid's."], "members": [{"member": "to *Ge (a back bond)", "note": "Its own record lists a doubt. Its layer is crowded, and the value includes that strain or its relief.", "r²SCAN+rVV10": -2.43, "CCSD(T) on a cluster": -2.21, "HSE06-D3(BJ)": -2.34, "rev-vdW-DF2": -2.26, "RPBE": -1.64, "ωB97M-V on a cluster": -2.41}, {"member": "to *Si (a back bond)", "note": "Its own record lists a doubt. A search for the etchant's first reaction there has a record of its own. Its layer is crowded, and the value includes that strain or its relief.", "r²SCAN+rVV10": -2.56, "HSE06-D3(BJ)": -2.52, "rev-vdW-DF2": -2.37, "RPBE": -1.81}], "agreement": {"margin": 0.03, "all methods but CCSD(T) on a cluster and RPBE and ωB97M-V on a cluster": {"on_each_member's_sign": {"agree": 2, "disagree": 0}, "on_each_pair's_order": {"agree": 1, "disagree": 0}}, "all methods": {"on_each_member's_sign": {"agree": 2, "disagree": 0}, "on_each_pair's_order": {"agree": 1, "disagree": 0}}, "HSE06-D3(BJ) against r²SCAN+rVV10": {"on_each_member's_sign": {"agree": 2, "disagree": 0}, "on_each_pair's_order": {"agree": 1, "disagree": 0}, "mean_difference": 0.065, "mean_absolute_difference_as_percent_of_the_mean_size": 2.6, "mean_absolute_difference_in_changes_between_members_as_percent_of_their_mean_size": 38.5}, "rev-vdW-DF2 against r²SCAN+rVV10": {"on_each_member's_sign": {"agree": 2, "disagree": 0}, "on_each_pair's_order": {"agree": 1, "disagree": 0}, "mean_difference": 0.18, "mean_absolute_difference_as_percent_of_the_mean_size": 7.2, "mean_absolute_difference_in_changes_between_members_as_percent_of_their_mean_size": 15.4}, "RPBE against r²SCAN+rVV10": {"on_each_member's_sign": {"agree": 2, "disagree": 0}, "on_each_pair's_order": {"agree": 1, "disagree": 0}, "mean_difference": 0.77, "mean_absolute_difference_as_percent_of_the_mean_size": 30.9, "mean_absolute_difference_in_changes_between_members_as_percent_of_their_mean_size": 30.8}}}]}